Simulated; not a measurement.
{"formula": "Rb4Np3HfS8", "space_group": "R-3m", "property": "magnetic ground state among collinear orders", "method": {"name": "r²SCAN+rVV10", "program": "dft", "known_error": "On compounds of Ce, Yb and the actinides in our tests, it told rightly whether a magnet has a net moment or is an antiferromagnet in 29 of 41, and gave moments to 30 of 43 that have no magnetic order."}, "notes": ["The moments are spins alone, and a site's is that within a sphere whose radius is about 0.4 of its atom's shortest bond.", "A label such as S1 counts that element's sites, in the structure's order.", "The values with spin–orbit coupling rest on a further run, with no atom moved and the spins started along c. All the others leave it out. A small change in an actinide's spin doesn't show that the coupling matters little.", "A partly filled 5f shell has several states in r²SCAN, and a calculation can end in one that is up to 0.1 eV per atom above the lowest, with another gap and another ranking of the magnetic orders. In our tests, r²SCAN's volumes for metals with moments on uranium, plutonium or americium ran from 6% too small to 15% too large.", "The moments on neptunium are the spins alone, without the orbital moment, which opposes the spin and is usually as large or larger. The real moments on neptunium, and their order, may be quite different, and in many such metals they vanish.", "DFT can miss strong correlation in the 5f bands of neptunium, so the real states at the Fermi level may be quite different.", "r²SCAN+rVV10 can give a metal moments that are too large, or that the real one lacks, and can choose the wrong order."], "caution": "Some of these results are doubtful; see the notes after them.", "values": {"magnetic_order": "antiferromagnetic", "kind_of_order_is_decided_in_this_method": true, "net_moment_μB_per_formula_unit": 0.0, "site_moments_μB": {"Np": [3.67, -3.67], "Hf": [0.2, -0.2], "S1": [0.04, -0.04]}, "with_spin_orbit": {"sizes_of_spin_moments_μB": {"Np": 3.51, "Hf": 0.23}}, "without_it_on_the_same_k_points": {"sizes_of_spin_moments_μB": {"Np": 3.67, "Hf": 0.2}}, "list_of_orders": [{"order": "the ground state's order (spins opposed in none of the Np–Np pairs at 4.05 Å and all at 7.96 Å)", "energy_meV_per_magnetic_atom": -0.4}, {"order": "parallel spins", "energy_meV_per_magnetic_atom": 0}, {"order": "spins opposed in 1/3 of the Np–Np pairs at 4.05 Å and 1/6 at 7.96 Å", "energy_meV_per_magnetic_atom": 14.5}, {"order": "spins opposed in 1/3 of the Np–Np pairs at 4.05 Å and 1/3 at 7.96 Å", "energy_meV_per_magnetic_atom": 14.7}]}, "structure": {"cell": {"a": 8.104, "c": 22.817}, "sites": [["Rb", "3a", 0, 0, 0], ["Rb", "9e", 0.5, 0, 0], ["Np", "9d", 0.5, 0, 0.5], ["Hf", "3b", 0, 0, 0.5], ["S", "6c", 0, 0, 0.2338], ["S", "18h", 0.1551, 0.8449, 0.5641]], "relaxed_in": "r²SCAN+rVV10", "starting_structure": "a calculated one from the Alexandria database"}, "ground_state": {"method": "r²SCAN+rVV10", "program": "dft", "energy_above_hull_meV_per_atom": 30}, "notes_on_the_results": {"notes": ["By their coarse meshes of k-points, the list's energies can be several meV off.", "Spins are parallel out to 7.02 Å, and opposed in all of the Np–Np pairs at 7.96 Å and in none at 8.10 Å. The spins form alternating (001) layers, 7.6 Å apart.", "This is the lowest state found from six collinear starts. The list's distances and energies, per Np, are from rougher runs with fewer k-points, on the structure relaxed from parallel spins. With the full k-points, and relaxed only where that promised a gain, this state lies 4.5 meV per Np below parallel spins. Relaxing this order promised next to no gain, so its structure is the one to which the parallel start relaxed. The list leaves out further states, from +51 up.", "Spin–orbit coupling takes the ground state's density of states at the Fermi level from 0.17 to 0.24 per eV per atom."]}}